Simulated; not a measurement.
{"series": "On bare rutile SnO₂(110), one Sn atom takes one CH₃COO after another", "what_changes": "their number", "about": "These values are gathered from the members' own records, and the series may have further members that aren't given here. A pair of members is compared in the methods that have both. The methods disagree on it if two put it in opposite orders, each by more than any stated margin, and it's otherwise too close to tell if one is within that margin. Signs are counted likewise. A percentage is null where the mean size is within the margin. Agreement between methods doesn't show that they're right.", "quantities": [{"quantity": "the energy to take up the last ligand from its acid, in eV", "methods_and_checks": ["A model of a step in thermal atomic layer etching. Materials and reagents are varied systematically, so this pair needn't be a known or workable etch. Each value is the energy of its equation's right side less the left, so a large positive one is a very unfavourable step. What isn't in square brackets is a gas. Each gas is the one written molecule, though some would condense or form dimers, as those of Al and Ga do strongly. Plane-wave PAW DFT, with no zero-point terms. Learned potentials proposed the structures, r²SCAN+rVV10 converged them, and any other method is a single point on those. RPBE has no dispersion term, so can put a state that dispersion binds, as it does a large adsorbed molecule, far too high. This sort missed our check against whether acetylacetone etches oxide powders continuously, a little or not at all, which tests only an order. Over 9 cases, the energy of an atom's whole removal from one flat face in r²SCAN+rVV10 put 7 of 20 like pairs (35%) in the measured order, where the mark was 75% and chance gives 50%. So these energies alone don't tell which oxides an acid etches. No other acid was tested. Split afterwards, 4 of 6 pairs of one valence were right, but only 3 of the other 14. The likely reason is that these energies lack the entropy of the gas that is used up, and so favour a metal that takes more ligands. With two or more ligands on the atom, one search alone can miss a far lower form. "], "members": [{"member": "1", "note": "[surface] + CH₃COOH → [Sn with 1 CH₃COO, 1 H]. Its own record lists a doubt.", "r²SCAN+rVV10": -3.18, "HSE06-D3(BJ)": -3.07, "rev-vdW-DF2": -2.65, "RPBE": -1.68, "ωB97M-V": -3.3}, {"member": "2", "note": "[Sn with 1 CH₃COO, 1 H] + CH₃COOH → [Sn with 2 CH₃COO, 2 H]. By a learned potential, the surface with 2 CH₃COO on its Sn atom and 2 H on its O atoms is metastable by about 0.5 eV. Its own record lists a doubt.", "r²SCAN+rVV10": -1.94, "HSE06-D3(BJ)": -1.77, "rev-vdW-DF2": -1.58, "RPBE": -0.44, "ωB97M-V": -1.98}, {"member": "3", "note": "[Sn with 2 CH₃COO, 2 H] + CH₃COOH → [Sn with 3 CH₃COO, 3 H]. With 3 CH₃COO, 1 proton lies under the surface, and no way there was calculated. So that state's energy isn't that of binding on top. With 3 CH₃COO, 1 of the surface's own O has changed site. That state's energy includes this, on which the methods can differ much. By a learned potential, the surface with 3 CH₃COO on its Sn atom and 3 H on its O atoms is metastable by about 1.1 eV. Its own record lists a doubt.", "r²SCAN+rVV10": -0.77, "HSE06-D3(BJ)": -0.53, "rev-vdW-DF2": -0.67, "RPBE": 0.01, "ωB97M-V": -0.68}, {"member": "4", "note": "[Sn with 3 CH₃COO, 3 H] + CH₃COOH → [Sn with 4 CH₃COO, 4 H]. With 3 CH₃COO, 1 proton lies under the surface, and no way there was calculated. So that state's energy isn't that of binding on top. With 3 CH₃COO, 1 of the surface's own O has changed site. That state's energy includes this, on which the methods can differ much. With 4 CH₃COO, the Sn atom has moved 5.0 Å from its site, and is already partly removed. By a learned potential, the surface with 4 CH₃COO on its Sn atom and 4 H on its O atoms is metastable by about 2.8 eV. Its own record lists a doubt.", "r²SCAN+rVV10": -0.22, "HSE06-D3(BJ)": -0.19, "rev-vdW-DF2": 0.08, "RPBE": 0.55, "ωB97M-V": -0.23}], "agreement": {"margin": 0.03, "all methods but RPBE": {"on_each_member's_sign": {"agree": 3, "disagree": 1}, "on_each_pair's_order": {"agree": 6, "disagree": 0}}, "all methods": {"on_each_member's_sign": {"agree": 2, "disagree": 1, "too_close_to_tell": 1}, "on_each_pair's_order": {"agree": 6, "disagree": 0}}, "HSE06-D3(BJ) against r²SCAN+rVV10": {"on_each_member's_sign": {"agree": 4, "disagree": 0}, "on_each_pair's_order": {"agree": 6, "disagree": 0}, "mean_difference": 0.138, "mean_absolute_difference_as_percent_of_the_mean_size": 9.0, "mean_absolute_difference_in_changes_between_members_as_percent_of_their_mean_size": 6.9}, "rev-vdW-DF2 against r²SCAN+rVV10": {"on_each_member's_sign": {"agree": 3, "disagree": 1}, "on_each_pair's_order": {"agree": 6, "disagree": 0}, "mean_difference": 0.323, "mean_absolute_difference_as_percent_of_the_mean_size": 21.1, "mean_absolute_difference_in_changes_between_members_as_percent_of_their_mean_size": 13.4}, "ωB97M-V against r²SCAN+rVV10": {"on_each_member's_sign": {"agree": 4, "disagree": 0}, "on_each_pair's_order": {"agree": 6, "disagree": 0}, "mean_difference": -0.02, "mean_absolute_difference_as_percent_of_the_mean_size": 4.3, "mean_absolute_difference_in_changes_between_members_as_percent_of_their_mean_size": 6.6}, "RPBE against r²SCAN+rVV10": {"on_each_member's_sign": {"agree": 2, "disagree": 1, "too_close_to_tell": 1}, "on_each_pair's_order": {"agree": 6, "disagree": 0}, "mean_difference": 1.14, "mean_absolute_difference_as_percent_of_the_mean_size": 74.5, "mean_absolute_difference_in_changes_between_members_as_percent_of_their_mean_size": 29.0}}}]}